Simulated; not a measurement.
{"fragment": "I", "formula": "I", "covered_by": "Si*, 14 in the cell, or 13.4 a nm²", "face": "δ-Ni₂Si(100)", "about": "Part of a network of reactions for the thermal atomic layer deposition of Ni2Si on itself. The slab was cut from the crystal at rev-vdW-DF2's lattice (a = 5.016, b = 3.715, c = 7.040 Å), and is 6.9 Å thick, with its lowest 44% of atoms held and Ni outermost. In rev-vdW-DF2 it had the lowest surface energy, by only 1 to 3%, of 57 endings of 9 low-index faces that aren't polar, each in its smallest cell, at chemical potentials midway between those of the film's equilibria with its two neighbouring solids. In rev-vdW-DF2's tests of this slab with Cl, CO and an adatom, a finer k-mesh than the energies' moved an energy of adsorption by up to 0.007 eV (0.5%), a wider cell (where the site was the same) by 0.009 eV (0.7%), and more held layers by 0.07 eV (5.0%), where the percentages are of those energies' mean size. The film is taken to be this form of the crystal, though it may grow in another, or be amorphous.", "method": "Plane-wave PAW DFT in our DFT code. rev-vdW-DF2 made the structures and vibrations, from starts that learned potentials proposed, and r²SCAN+rVV10, optB88-vdW and RPBE are single points on those structures. optB88-vdW is close kin to rev-vdW-DF2, so their agreement shows little. RPBE has no dispersion, so it binds large fragments too weakly, to the slab and to each other. A star marks what is adsorbed. Energies are electronic, with no zero-point energy unless they say so. PET-MAD ran with D3 dispersion. The slab is Ni48Si24, with its lowest 32 atoms held, in a cell of 1.05 nm² by 25 Å, with a dipole correction. Its k-mesh is 2×2 shifted for structures and 3×3 for energies, which are extrapolated from a Gaussian smearing of 0.2 eV. Each energy had a search for lower electronic states. rev-vdW-DF2's also tested for a magnet, and the other methods have spin only where it found one. In a bond or a structure the slab's atoms are marked (s) and the layer's (l), and z is from the slab's highest atom under the layer alone. Atoms count as bonded within 1.22 times the sum of their covalent radii plus 0.1 Å, and hollows of different stacking aren't told apart. Wavenumbers are with the slab held still, so by the reduced mass the stretch of a bond to one of its atoms is too low, by up to about half where that atom is much the lighter. The layer is held still too, so the stretch of a heavy atom's bond to one of its light atoms can be several times too low. The layer serves as the surface. Its atoms stay near their places in the lowest arrangement found in which all touch the slab, and none of the slab's moves by over about 1.8 Å. Each energy is taken against that layer alone. Whatever the equation names is added to the whole layer. Whether such a layer would form, or last at a process's temperature, isn't tested here.", "the_layer_alone_in_rev-vdW-DF2": {"copies_by_their_bonds": {"Si to 2 Ni": 4, "Si to 3 Ni and 2 Si": 4, "Si to 2 Ni and 1 Si": 2, "Si to 3 Ni and 1 Si": 2, "Si to 1 Ni": 2}, "contacts_of_bonding_length_between_copies": {"Si–Si": 18}}, "known_errors": ["Against 9 binding energies of H, O and small molecules on Ru, Rh and Ir, derived from measurements, the mean absolute error was 0.33 eV (29% of the mean size) in rev-vdW-DF2, 0.49 (43%) in r²SCAN+rVV10, 0.33 (29%) in optB88-vdW and 0.29 (25%) in RPBE. In rev-vdW-DF2, all of them were too strong. RPBE's error is mostly that of NH₃ and two alkanes, which it binds too weakly or not at all. In rev-vdW-DF2, 7 differences between them of over 0.2 eV (0.61 on average) were 25% off, and 100% had the right sign. So rev-vdW-DF2 missed our pass mark (0.2 eV and 25%, with differences under 50% off and 85% right in sign). Trends between faces are barely tested. No measured case had a halogen, a precursor or a large ligand, or was on Mo or a compound.", "That check is of clean faces. Among spectators only two values were checked, water's binding among O on Ru and CO's barrier to burning among O on Rh (with 0.44 of a layer, against the measured 0.5), and the mean absolute error was 0.18 eV (20% of the mean size) in rev-vdW-DF2, 0.33 (37%) in r²SCAN+rVV10, 0.18 (21%) in optB88-vdW and 0.27 (30%) in RPBE. These are too few for a pass.", "A lower arrangement may exist. A fragment that is no step's reactant has seldom had such a start.", "Of 161 random states and tops on covered faces, a search twice as long from another seed found one lower by over 0.1 eV for 29 (18%), by 1.12 eV at most, and only a higher one for 25. It found one for 1 of the 2 that had none.", "In 14 random cases with no spin in the narrower cells, VASP's r²SCAN+rVV10 gave the saddles' heights over their two ends within 0.008 eV of this program's on average (1.0% of their mean size), and 0.04 eV at worst."], "search": "The learned potential PET-MAD relaxed 32 starts. Another learned potential relaxed the lowest again, with more starts. DFT relaxed 2 of the proposed structures.", "reaction": "I(g) → I*", "its_energy_eV": {"covered": {"rev-vdW-DF2": -2.82, "r²SCAN+rVV10": -3.07, "optB88-vdW": -2.78, "RPBE": -2.37, "range": "0.70 eV, 25% of their mean size (0.29 eV without RPBE)", "signs": "agree"}, "clean": {"rev-vdW-DF2": -3.11, "r²SCAN+rVV10": -3.24, "optB88-vdW": -3.06, "RPBE": -2.54}}, "rise_from_the_clean_face_eV": {"rev-vdW-DF2": 0.3, "r²SCAN+rVV10": 0.17, "optB88-vdW": 0.29, "RPBE": 0.17, "range": "0.13 eV, 56% of their mean size (0.13 eV without RPBE)", "signs": "agree"}, "in_rev-vdW-DF2": {"bonded": "I to 1 Si", "bonded_on_the_clean_face": "I to 2 Ni", "bonds_to_the_slab_Å": {"I1–Si(l)": [2.49]}, "bader_charge_e": -0.47, "work_function_eV": {"the_layer_alone": 4.92, "with_it": 4.87}, "structure_Å": "I1 0.00 0.00 3.74; Si(l) 0.43 -0.96 1.49"}, "notes_on_the_results": {"doubts": ["I* moves an atom of the slab or the layer by 0.78 Å, so it doesn't simply lie on the face as that was cut."]}, "run_times": ["a search for a fragment's layers with the learned potential PET-MAD (97 atoms): 3,870 s on 16 vCPUs (AMD EPYC).", "anneals by molecular dynamics, and relaxations with a learned potential, and not DFT (86 atoms): 100 s on one shared H100.", "relaxations with a learned potential, and not DFT, 2 runs (86 to 87 atoms): 1 to 8 s each on one shared H100.", "rev-vdW-DF2 relaxation of a slab in our DFT code, 7 runs (86 to 87 atoms): 53 to 112 s each on 16 vCPUs (AMD EPYC, Intel Xeon).", "rev-vdW-DF2 single point on a slab in our DFT code, with a search for lower electronic states, 4 runs (86 to 87 atoms): 45 to 583 s each on 16 vCPUs (AMD EPYC, Intel Xeon).", "a search for a fragment's poses with the learned potential PET-MAD (87 atoms): 64 s on 16 vCPUs (AMD EPYC).", "r²SCAN+rVV10 single point on a slab in our DFT code, with a search for lower electronic states, 2 runs (86 to 87 atoms): 115 to 159 s each on 16 vCPUs (AMD EPYC).", "optB88-vdW single point on a slab in our DFT code, with a search for lower electronic states, 2 runs (86 to 87 atoms): 58 to 66 s each on 16 vCPUs (AMD EPYC, Intel Xeon).", "RPBE single point on a slab in our DFT code, with a search for lower electronic states, 2 runs (86 to 87 atoms): 58 to 112 s each on 16 vCPUs (AMD EPYC, Intel Xeon).", "rev-vdW-DF2 force constants of an adsorbate by finite differences in our DFT code (87 atoms): 110 s on 16 vCPUs (AMD EPYC)."]}